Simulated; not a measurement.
{"formula": "Fe3Rh4", "space_group": "I4/mmm", "property": "plasma frequency and Fermi velocity", "method": {"name": "r²SCAN", "program": "The DFT code and BoltzTraP2 26.3.1", "known_error": "In our tests on 28 metals, its plasma frequencies missed the measured ones by 13% in the median and were mostly too high, most of all in the magnets Fe and FeSn, at 1.7 and 2.6 times the measured."}, "notes": ["BoltzTraP2 interpolated the bands from 513 irreducible k-points. The sums over the Fermi surface are at 300 K, without spin–orbit coupling. The plasma frequency is Drude's, unscreened. All electrons are taken to have one mean free path λ, which isn't calculated. Correlations that make electrons heavier are left out.", "These are the figures of the magnetic order that is given, and can change much with that order.", "The remaining notes are on the crystal's structure and ground state.", "r²SCAN puts the magnetic metals Cr, Fe and Co too low in energy beside many of their compounds, so one that has been made can seem unstable, most of all where that element is among its competing phases.", "r²SCAN can give a metal moments that are too large, or that the real one lacks, and can choose the wrong order."], "caution": "The crystal's structure or ground state is in some doubt; see the notes after the results.", "structure": {"cell": {"a": 2.943, "c": 21.799}, "sites": [["Fe", "2a", 0, 0, 0], ["Fe", "4e", 0, 0, 0.2837], ["Rh", "4e", 0, 0, 0.1506], ["Rh", "4e", 0, 0, 0.4327]], "relaxed_in": "r²SCAN", "starting_structure": "a calculated one from the Alexandria database"}, "values": {"plasma_frequency_eV": 5.27, "rms_fermi_velocity_1e5_m_per_s": 5.35, "resistivity_times_mean_free_path_1e-16_ohm_m2": 11.7, "lowest_plasma_frequency_eV": 4.33, "highest_plasma_frequency_eV": 5.68, "resistivity_times_mean_free_path_along_best_axis_1e-16_ohm_m2": 9.51, "resistivity_times_mean_free_path_along_worst_axis_1e-16_ohm_m2": 21.5, "spin_polarisation_of_current_percent": 54}, "ground_state": {"method": "r²SCAN", "program": "dft", "energy_above_hull_meV_per_atom": 101, "magnetic_order": "ferromagnetic"}, "notes_on_the_results": {"notes": ["The plasma frequency is 5.68 eV in the ab plane and 4.33 along c, with a root mean square of 5.27.", "The resistivity times λ is 9.51 × 10⁻¹⁶ Ω m² in the ab plane and 21.5 along c, with a harmonic mean of 11.7.", "The mean plasma frequency is 4.62 eV for the majority spin and 2.53 eV for the minority spin, which add in squares. In these sums the two spins have 0.13 and 0.37 states per eV and atom, with root-mean-square velocities of 9.16 and 2.99 × 10⁵ m/s. With one relaxation time, the current's spin polarisation is 54%, in favour of the majority spin.", "The remaining notes are on the crystal's structure and ground state.", "The crystal's relaxation moved far from the starting structure.", "The ground state leaves out spin–orbit coupling, which is strong on Rh, and can change or remove the moments, and with them the order and any gap."]}, "run_times": {"this_property": ["r²SCAN single point with band energies, 5 runs (7 atoms, 1,152 k-points, spin-polarised): from 21 s (bands at 320 k-points) to 56 s (bands at 513 k-points) on 16 vCPUs (Intel Xeon), summing to 2.6 min.", "BoltzTraP2, band interpolation and Boltzmann transport, 3 runs (7 atoms): from 57 s (17 bands, 106 irreducible k-points) to 77 s (16 bands, 513 irreducible k-points) on 4 vCPUs (Intel Xeon), summing to 3.2 min.", "Together these used 54 vCPU-minutes."]}}